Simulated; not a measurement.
{"formula": "Mn2TaSi", "space_group": "Fm-3m", "property": "plasma frequency and Fermi velocity", "method": {"name": "r²SCAN", "program": "The DFT code and BoltzTraP2 26.3.1", "known_error": "In our tests on 28 metals, its plasma frequencies missed the measured ones by 13% in the median and were mostly too high, most of all in the magnets Fe and FeSn, at 1.7 and 2.6 times the measured."}, "notes": ["BoltzTraP2 interpolated the bands from 145 irreducible k-points. The sums over the Fermi surface are at 300 K, without spin–orbit coupling. The plasma frequency is Drude's, unscreened. All electrons are taken to have one mean free path λ, which isn't calculated. Correlations that make electrons heavier are left out.", "These are the figures of the magnetic order that is given, and can change much with that order.", "The remaining notes are on the crystal's structure and ground state.", "r²SCAN can give a metal moments that are too large, or that the real one lacks, and can choose the wrong order."], "structure": {"cell": {"a": 5.83}, "sites": [["Mn", "8c", 0.25, 0.25, 0.25], ["Ta", "4a", 0, 0, 0], ["Si", "4b", 0.5, 0.5, 0.5]], "relaxed_in": "r²SCAN", "starting_structure": "a calculated one from the Alexandria database"}, "values": {"plasma_frequency_eV": 3.18, "rms_fermi_velocity_1e5_m_per_s": 2.65, "resistivity_times_mean_free_path_1e-16_ohm_m2": 13.5, "spin_polarisation_of_current_percent": -100}, "ground_state": {"method": "r²SCAN", "program": "dft", "energy_above_hull_meV_per_atom": 171, "magnetic_order": "ferromagnetic"}, "notes_on_the_results": {"notes": ["The mean plasma frequency is 0.01 eV for the majority spin and 3.18 eV for the minority spin, which add in squares. In these sums the two spins have 0.00 and 0.68 states per eV and atom. With one relaxation time, the current's spin polarisation is 100%, in favour of the minority spin."]}, "run_times": {"this_property": ["r²SCAN single point with band energies, 3 runs (4 atoms, 16×16×16 k-mesh, spin-polarised): from 12 s (bands at 56 k-points) to 17 s (bands at 320 k-points) on 4 vCPUs (AMD EPYC), summing to 42 s.", "BoltzTraP2, band interpolation and Boltzmann transport, 2 runs (4 atoms, 6 bands): 6 s (56 irreducible k-points) and 6 s (145 irreducible k-points) on 4 vCPUs (AMD EPYC).", "Together these used 3.6 vCPU-minutes."]}}